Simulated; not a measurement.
{"formula": "Zn2PN3", "space_group": "Cmc2_1", "property": "formation and cohesive energy", "units": {"formation energy": "eV per atom", "cohesive energy": "eV per atom"}, "notes": ["These energies are for 0 K, without zero-point motion, and without spin–orbit coupling unless their method names it.", "The starting structure is a calculated one from the Materials Project, with 12 atoms in the primitive cell.", "A method without structure_from relaxed the crystal itself. Its time sums all of its runs on this crystal, with any search of magnetic orders. A method with structure_from starts from that ground state, whose runs its time leaves out, and so does one with relaxed_again_from, which then relaxes the crystal by its own method. Runs on elements and free atoms, which many crystals share, are mostly left out too. Machines differ, so like runs' times can differ severalfold. K-points are counted before symmetry."], "calculated": {"the local density approximation": [{"method": "LDA", "program": "our DFT code", "notes": ["Its PAW files were made for PBE, and in tests two programs' LDA formation energies typically differed by 0.01 eV per atom, and by 0.02 in oxides."], "values": {"formation energy": -0.685}, "vCPU_hours": 0.082, "longest_run": "Our DFT code, LDA single point with band energies (12 atoms, 96 k-points, bands at 101 k-points): 19 s on 4 vCPUs (AMD EPYC)"}], "GGAs": [{"method": "AM05", "program": "VASP 6.6.1", "notes": ["H₂ and N₂ may have been run in smaller boxes in this functional, which moves their energies by about 4 and 3 meV per atom."], "values": {"formation energy": -0.428}}, {"method": "BLYP", "program": "our DFT code", "values": {"formation energy": -0.249}, "vCPU_hours": 0.087, "longest_run": "Our DFT code, BLYP single point (12 atoms, 288 k-points): 19 s on 4 vCPUs (Intel Xeon)"}, {"method": "PBE", "program": "VASP 6.6.1", "values": {"formation energy": -0.355}}, {"method": "PBE", "program": "our DFT code", "values": {"formation energy": -0.349}, "vCPU_hours": 0.093, "longest_run": "Our DFT code, PBE single point (12 atoms, 72 k-points, spin-polarised): 17 s on 4 vCPUs (AMD EPYC)"}, {"method": "PBEsol", "program": "our DFT code", "values": {"formation energy": -0.494}, "vCPU_hours": 0.08, "longest_run": "Our DFT code, PBEsol single point with band energies (12 atoms, 72 k-points, bands at 101 k-points): 18 s on 4 vCPUs (Intel Xeon)"}, {"method": "PBEsol", "program": "VASP 6.6.1", "values": {"formation energy": -0.504}}, {"method": "revPBE", "program": "our DFT code", "values": {"formation energy": -0.216}, "vCPU_hours": 0.087, "longest_run": "Our DFT code, revPBE single point with band energies (12 atoms, 72 k-points, bands at 92 k-points): 19 s on 4 vCPUs (Intel Xeon)"}, {"method": "RPBE", "program": "our DFT code", "values": {"formation energy": -0.196}, "vCPU_hours": 0.079, "longest_run": "Our DFT code, RPBE single point (12 atoms, 288 k-points): 19 s on 4 vCPUs (Intel Xeon)"}], "GGAs with dispersion forces": [{"method": "BEEF-vdW", "program": "VASP 6.6.1", "values": {"formation energy": -0.315}}, {"method": "optB86b-vdW", "program": "VASP 6.6.1", "values": {"formation energy": -0.497}}, {"method": "optB88-vdW", "program": "VASP 6.6.1", "values": {"formation energy": -0.484}}, {"method": "PBE+D3", "program": "our DFT code", "values": {"formation energy": -0.439}, "vCPU_hours": 0.081, "longest_run": "Our DFT code, PBE+D3 single point with band energies (12 atoms, 72 k-points, bands at 101 k-points): 17 s on 4 vCPUs (Intel Xeon)"}, {"method": "rev-vdW-DF2", "program": "VASP 6.6.1", "values": {"formation energy": -0.475}}, {"method": "revPBE+D3", "program": "our DFT code", "values": {"formation energy": -0.395}, "vCPU_hours": 0.1, "longest_run": "Our DFT code, revPBE+D3 single point with band energies (12 atoms, 72 k-points, bands at 101 k-points): 30 s on 4 vCPUs (AMD EPYC)"}, {"method": "rVV10", "program": "VASP 6.6.1", "values": {"formation energy": -0.401}}, {"method": "vdW-DF-cx", "program": "VASP 6.6.1", "values": {"formation energy": -0.498}}, {"method": "vdW-DF2", "program": "VASP 6.6.1", "values": {"formation energy": -0.275}}, {"method": "vdW-DF3-opt2", "program": "VASP 6.6.1", "values": {"formation energy": -0.506}}], "meta-GGAs": [{"method": "LAK", "program": "VASP 6.6.1", "values": {"formation energy": -0.543}}, {"method": "MS2", "program": "VASP 6.6.1", "values": {"formation energy": -0.389}}, {"method": "OFR2", "program": "VASP 6.6.1", "notes": ["In our tests this functional took one or more elements, which it isn't run on, to energies that seem too low by over 0.1 eV per atom. A compound could do the same."], "values": {"formation energy": -0.477}}, {"method": "revTPSS", "program": "VASP 6.6.1", "notes": ["In our tests this functional took one or more elements, which it isn't run on, to energies that seem too low by over 0.1 eV per atom. A compound could do the same."], "values": {"formation energy": -0.341}}, {"method": "r²SCAN", "program": "our DFT code", "values": {"formation energy": -0.546, "cohesive energy": 4.0}, "vCPU_hours": 0.069, "longest_run": "Our DFT code, r²SCAN single point (12 atoms, 300 k-points): 14 s on 4 vCPUs (AMD EPYC)"}, {"method": "r²SCAN", "program": "VASP 6.6.1", "values": {"formation energy": -0.54, "cohesive energy": 3.98}}, {"method": "r²SCAN", "program": "ABINIT 10.8.3", "notes": ["With this program's PAW files, the formation energies of some oxides, nitrides and fluorides lay 0.04 to 0.07 eV per atom from another program's in tests."], "values": {"formation energy": -0.52}}, {"method": "r²SCAN+D3", "program": "our DFT code", "values": {"formation energy": -0.591}, "vCPU_hours": 0.11, "longest_run": "Our DFT code, r²SCAN+D3 single point with band energies (12 atoms, 96 k-points, bands at 101 k-points): 20 s on 4 vCPUs (Intel Xeon)"}, {"method": "r²SCAN+D4", "program": "our DFT code", "values": {"formation energy": -0.611}, "vCPU_hours": 0.11, "longest_run": "Our DFT code, r²SCAN+D4 single point with band energies (12 atoms, 96 k-points, bands at 101 k-points): 23 s on 4 vCPUs (Intel Xeon)"}, {"method": "r²SCAN+rVV10", "program": "our DFT code", "values": {"formation energy": -0.601, "cohesive energy": 4.15}, "vCPU_hours": 0.066, "longest_run": "Our DFT code, r²SCAN+rVV10 single point with band energies (12 atoms, 96 k-points, bands at 31 k-points): 16 s on 4 vCPUs (Intel Xeon Platinum 8488C)"}, {"method": "r²SCAN-L", "program": "VASP 6.6.1", "notes": ["In our tests this functional took one or more elements, which it isn't run on, to energies that seem too low by over 0.1 eV per atom. A compound could do the same."], "values": {"formation energy": -0.442}}, {"method": "SCAN", "program": "VASP 6.6.1", "values": {"formation energy": -0.542}}], "hybrid functionals": [{"method": "B3LYP", "program": "our DFT code", "values": {"formation energy": -0.394}, "vCPU_hours": 0.45, "longest_run": "Our DFT code, B3LYP single point with band energies (12 atoms, 105 k-points, bands at 2 k-points): 37 s on 16 vCPUs (AMD EPYC)"}, {"method": "HSE06", "program": "our DFT code", "values": {"formation energy": -0.472}, "vCPU_hours": 0.24, "longest_run": "Our DFT code, HSE06 relaxation (12 atoms, 36 k-points, 5 steps): 18 s on 16 vCPUs (AMD EPYC)"}, {"method": "HSE06", "program": "VASP 6.6.1", "values": {"formation energy": -0.47}}, {"method": "HSE06+D3", "program": "our DFT code", "values": {"formation energy": -0.554}, "vCPU_hours": 0.24, "longest_run": "Our DFT code, r²SCAN+rVV10 single point (12 atoms, 300 k-points): 28 s on 4 vCPUs (AMD EPYC)"}, {"method": "HSEsol", "program": "our DFT code", "values": {"formation energy": -0.582}, "vCPU_hours": 0.62, "longest_run": "Our DFT code, HSEsol relaxation (12 atoms, 36 k-points, 5 steps): 99 s on 16 vCPUs (AMD EPYC)"}, {"method": "PBE0", "program": "our DFT code", "values": {"formation energy": -0.479}, "vCPU_hours": 0.27, "longest_run": "Our DFT code, PBE0 relaxation (12 atoms, 36 k-points, 5 steps): 20 s on 16 vCPUs (AMD EPYC)"}, {"method": "r²SCAN0", "program": "our DFT code", "values": {"formation energy": -0.616}, "vCPU_hours": 0.32, "longest_run": "Our DFT code, r²SCAN0 relaxation (12 atoms, 36 k-points, 6 steps): 22 s on 16 vCPUs (AMD EPYC)"}, {"method": "r²SCANh", "program": "our DFT code", "values": {"formation energy": -0.575}, "vCPU_hours": 0.15, "H100_GPU_hours": 0.0013, "longest_run": "Our DFT code, r²SCAN single point (12 atoms, 300 k-points): 22 s on 4 vCPUs (Intel Xeon Platinum 8175M)"}]}, "notes_on_the_results": {"notes_on_several_methods": [{"methods": "all", "note": "Its formation energy is from hcp Zn (space group P6_3/mmc), black P (space group Cmce; measured enthalpies usually start from red P or else from white P, which lies higher) and N₂ molecules."}]}}